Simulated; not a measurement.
{"formula": "SrF2", "space_group": "Fm-3m", "property": "sound speeds, the Debye temperature, and rough estimates of the thermal conductivity", "method": {"name": "Christoffel's equation for sound, starting from the crystal as relaxed in SCAN", "program": "VASP 6.6.1", "run_in": "SCAN", "by_quantity": ["Debye temperature, longitudinal speed of sound, transverse speed of sound: SCAN, from the elastic constants"], "in_general": "The elastic constants, from strained cells in the ground state's own method, give the speeds and the Debye temperature. Cahill's model gives the conductivity of a glass, and Slack's formula a rough one for the crystal, with no scattering calculated and the anharmonicity guessed from Poisson's ratio. In our test on 51 measured crystals, with r²SCAN's elastic constants, Slack's was typically off by a factor of 2.6, either way. The ground state's own program gives the stresses. Our own scripts fit the elastic constants to them, and apply the published formulas."}, "values": {"longitudinal_sound_speed_of_a_polycrystal_in_km/s": 5.5, "shear_sound_speed_of_a_polycrystal_in_km/s": 2.94, "Debye_mean_of_the_sound_speeds_in_km/s": 3.28, "highest_sound_speed_in_any_direction_in_km/s": 5.58, "lowest_sound_speed_in_any_direction_in_km/s": 2.86, "acoustic_impedance_of_a_polycrystal_in_MRayl": 24.0, "Debye_temperature_from_the_elastic_constants_in_K": 388, "least_lattice_thermal_conductivity_at_300_K_by_Cahill's_model_in_W/(m_K)": 0.89, "lattice_thermal_conductivity_at_300_K_by_Slack's_formula_in_W/(m_K)": 9.7}, "structure": {"cell": {"a": 5.758}, "sites": [["Sr", "4a", 0, 0, 0], ["F", "8c", 0.25, 0.25, 0.25]], "relaxed_in": "SCAN", "starting_structure": "a measured one from the Crystallography Open Database"}, "notes_on_the_results": {"notes": ["Sound, from the elastic constants by VASP's SCAN: in a polycrystal 5.50 km/s lengthwise and 2.94 in shear, from a bulk modulus of 81.9 GPa, a shear modulus of 37.7 GPa and a density of 4.37 g/cm³. Its acoustic impedance is 24.0 MRayl.", "The three waves' speeds in km/s are 5.58, 2.86 and 2.86 along a. Over all directions they range from 2.86 to 5.58.", "Debye temperature: 388 K, from a mean speed of 3.28 km/s, which is over the single crystal's directions and weights the slowest waves most.", "Cahill's model gives 0.89 W/(m K) at 300 K for the conductivity that its lattice would have as a glass, which is roughly the least that it could have.", "Slack's formula gives 9.7 W/(m K) at 300 K, for 3 atoms in the primitive cell and a Grüneisen parameter of 1.78, which is only guessed from Poisson's ratio, 0.30. No scattering of phonons was calculated."]}, "run_times": {"this_calculation": ["The learned potential PET-OMat, finite-difference Hessian to precondition DFT's relaxation, 2 runs (3 atoms): 11 s each on 4 vCPUs (AMD EPYC).", "VASP, SCAN relaxation in a fixed cell for the elastic constants, 2 runs (3 atoms, 7×7×7 k-mesh, 2 steps): 76 s to 3.1 min each on 4 vCPUs (AMD EPYC).", "Together these used 19 vCPU-minutes."]}}